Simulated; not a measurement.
{"formula": "Ba3ZnTe2O9", "space_group": "P-3m1", "property": "orbital make-up of the electronic states", "method": {"name": "r²SCAN, with Löwdin's projections of the states", "program": "our DFT code", "known_error": "In our tests on 61 crystals, our DFT code and VASP agreed within 0.05 eV on a centre and 1 point on a share nine times in ten, but another choice of orbitals often changes a share by 10 to 60% of itself, and typically moves a centre by 0.1 eV, or by 0.3 for an early metal's d and 0.7 for a metal's p."}, "notes": ["Our DFT code projects the states on free atoms' orbitals, made orthogonal by Löwdin's method, and our own script averages over energy, so counts and shares are approximate.", "A shell's centre is the mean energy of the middle 80% of its filled states, over all its element's atoms, and its marks are the means around their 10% and 90% points. Its count includes its share of the bonds, so a formally empty shell has one too.", "What a shell has below the lowest energy that is counted, as in the 2s bands of N, O and F, is left out, so its count can be short.", "In our tests against measurement (in arXiv:1505.05245 and arXiv:2007.11150), r²SCAN put the d states of Zn and Cd 1.6 to 3.2 eV too high.", "Densities of states are of both spins, and are converged to about 5%, except beside narrow peaks and in dips. Those at the Fermi level are averaged over about 0.1 eV, so beside a steep edge they take in its tail.", "The rest of the states lies in shells that aren't named, such as most elements' outer s, or in no orbital, as between the atoms. Most metals' empty p shells aren't projected on, so their neighbours' counts and shares take in part of that weight.", "The empty d shell of Ba is projected on for the shares, and not for the counts.", "The d shell of Ba is wide enough to take in part of the neighbours' states, so its weight at the Fermi level can be too high.", "These states are calculated without spin–orbit coupling, which would split Ba 5p and Te 5p."], "caution": "The crystal's structure or ground state is in some doubt; see the notes after the results.", "values": {"filled_shells": {"Ba 5p": {"electrons_per_atom": 5.9, "centre_eV": -13.12, "lower_mark_eV": -13.4, "upper_mark_eV": -12.2}, "Zn 3d": {"electrons_per_atom": 9.9, "centre_eV": -7.14, "lower_mark_eV": -8.0, "upper_mark_eV": -5.3}, "Te 5s": {"electrons_per_atom": 1.1, "centre_eV": -10.09, "lower_mark_eV": -13.3, "upper_mark_eV": -1.1}, "Te 5p": {"electrons_per_atom": 1.5, "centre_eV": -7.32, "lower_mark_eV": -8.7, "upper_mark_eV": -4.0}, "O 2p": {"electrons_per_atom": 5.0, "centre_eV": -4.49, "lower_mark_eV": -7.6, "upper_mark_eV": -3.2}}, "states_at_the_fermi_level_per_eV_per_atom": 0.018, "mean_states_per_eV_per_atom_in_ranges_from_the_fermi_level": {"−1.5 to 0 eV": 0.056, "−0.3 to 0 eV": 0.018, "0 to 0.3 eV": 0.036, "0 to 1.5 eV": 0.089}, "shares_at_the_fermi_level_percent": {"O 2p": 48, "Te 5s": 26, "Te 5p": 7, "Zn 3d": 1, "Ba 5d": 1, "the rest": 17}, "states_at_the_fermi_level_per_eV_per_atom_of_its_element": {"Ba 5d": 0.001, "Zn 3d": 0.002, "Te 5s": 0.035, "Te 5p": 0.01, "O 2p": 0.014}}, "structure": {"cell": {"a": 5.879, "c": 7.202}, "sites": [["Ba", "1a", 0, 0, 0], ["Ba", "2d", "1/3", "2/3", 0.3355], ["Zn", "1b", 0, 0, 0.5], ["Te", "2d", "1/3", "2/3", 0.8209], ["O", "3e", 0.5, 0, 0], ["O", "6i", 0.1727, 0.8273, 0.6693]], "relaxed_in": "r²SCAN", "starting_structure": "a calculated one from the Alexandria database"}, "ground_state": {"method": "r²SCAN", "program": "our DFT code", "energy_above_hull_meV_per_atom": 88, "magnetic_order": "none"}, "notes_on_the_results": {"notes": ["Energies are from the Fermi level, and states are counted down to −12 eV, or −17 for Ba 5p, Zn 3d and Te 5s. A shell may have gaps between its marks, so its centre is a mean and needn't be a level. Weight in a distant band can pull a mark far out, and the centre too.", "Within 1.5 eV of the Fermi level the density of states, per eV and atom and averaged over about 0.1 eV, is highest (0.19) at +0.40 eV. It stays above half of that from +0.28 to +0.83 eV. Within 1.5 eV of the Fermi level it is lowest (0.010) at −0.05 eV.", "The remaining notes are on the crystal's structure and ground state.", "The ground state's bands, in r²SCAN, touch or overlap only slightly, and that functional can close a real gap."]}, "run_times": {"this_property": ["Our DFT code, r²SCAN single point with density of states, 2 runs (15 atoms, 245 k-points, 1,521-point k-mesh for the density of states): 23 to 24 s each on 16 vCPUs (AMD EPYC).", "Of these, the runs added for the analysis of the shells (methods run: r²SCAN) used 6.4 vCPU-minutes.", "Of these, the runs added for the analysis of the Fermi level (methods run: r²SCAN) used 6.1 vCPU-minutes.", "A calculation may also rest on runs that weren't added for it."]}}